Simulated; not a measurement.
{"formula": "CrNpO4(OH)2", "space_group": "P-1", "property": "band gap", "method": {"name": "HSE06, without phonons or spin–orbit coupling", "program": "dft", "known_error": "We have no test on such magnets, and in our tests on four magnetic dioxides of actinides HSE06 missed the measured gap by 0.3 eV on average."}, "notes": ["The least direct gap is taken within one spin.", "HSE06 can hold up moments and open a false gap in a compound that is really a metal, as many with one d electron or a mixed valence are.", "HSE06 with spin–orbit coupling isn't set up here for magnets.", "Spin–orbit coupling, which is left out, splits a partly filled f shell, and may change this gap markedly.", "Coordinates of k are in the reciprocal axes of the conventional cell.", "The remaining notes are on the crystal's structure and ground state.", "A partly filled 5f shell has several states in r²SCAN, and a calculation can end in one that is up to 0.1 eV per atom above the lowest, with another gap and another ranking of the magnetic orders.", "The ground state's moments on neptunium are the spins alone, without the orbital moments that spin–orbit coupling brings. The real moments on neptunium, and their order, may be quite different, or they may vanish.", "r²SCAN puts the filled 5f levels of neptunium too high and the empty ones too low, so the real gap may be much wider than r²SCAN's, as it was by 1.5 to 2 eV in our tests of three dioxides.", "The ground state's two gaps alone don't show whether spin–orbit coupling has inverted the bands.", "r²SCAN can choose the wrong magnetic order, or give one to a crystal that really has none."], "caution": "The crystal's structure or ground state is in some doubt; see the notes after the results.", "values": {"band_gap_eV": 1.92, "gap_type": "indirect, but nearly direct", "valence_top_at": "zone-boundary point k = (0, 0.5, 0)", "conduction_bottom_at": "zone-boundary point k = (0.5, 0.5, 0.5)", "least_direct_gap_eV": 1.94, "least_direct_gap_at": "zone-boundary point k = (0, 0.5, 0)", "band_gap_with_spin_orbit_eV": null}, "structure": {"cell": {"a": 4.922, "b": 5.082, "c": 5.397, "alpha": 63.33, "beta": 89.59, "gamma": 63.52}, "sites": [["Cr", "1a", 0, 0, 0], ["Np", "1f", 0.5, 0, 0.5], ["O", "2i", 0.0775, 0.5365, 0.2307], ["O", "2i", 0.2565, 0.8641, 0.7528], ["O", "2i", 0.3654, 0.8789, 0.253], ["H", "2i", 0.1124, 0.4751, 0.7863]], "relaxed_in": "r²SCAN", "starting_structure": "a calculated one from the Alexandria database"}, "ground_state": {"method": "r²SCAN", "program": "dft", "energy_above_hull_meV_per_atom": 98, "band_gap_eV": 0.08, "band_gap_with_spin_orbit_eV": 0.05, "magnetic_order": "ferromagnetic", "kind_of_order_is_decided_in_this_method": false}, "notes_on_the_results": {"notes": ["Both edges belong to the majority spin.", "The remaining notes are on the crystal's structure and ground state.", "The magnetic order is undecided, since the lowest states are too close to rank with confidence.", "The gap depends on the order: in r²SCAN and on the same k-points, another state, with opposed spins and no net moment, has a gap of 0.29 eV."]}, "run_times": {"this_property": ["HSE06 single point with band energies, 2 runs (10 atoms, 80 k-points, bands at 5 k-points, spin-polarised): 2.5 to 2.6 min each on 16 vCPUs (Intel Xeon).", "PBEsol+U single point, 8 runs (10 atoms, 3×3×3 k-mesh, spin-polarised): 11 to 16 s each on 4 vCPUs (Intel Xeon), summing to 1.8 min.", "PBEsol+U search for the lowest filling of the orbitals (10 atoms, 3×3×3 k-mesh, spin-polarised, light settings): 37 s on 4 vCPUs (Intel Xeon).", "Together these used 92 vCPU-minutes."]}}